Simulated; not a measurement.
{"formula": "Zn2ICl3", "space_group": "Pmm2", "property": "electric field gradients and quadrupole couplings", "method": {"name": "r²SCAN+rVV10", "program": "dft", "known_error": "In our tests on 74 crystals, 83 quadrupole couplings of various elements lay typically 10% from the measured ones, and within 25% four times in five, though small ones can be far off."}, "notes": ["The gradients are for atoms at rest. Vzz is the tensor's principal value of largest size. A coupling is the size of eQVzz/h, for the isotope's tabulated quadrupole moment Q (Stone, IAEA, INDC(NDS)-0833, 2021). A site's number counts its element's sites in the structure's order.", "Spin–orbit coupling is left out, which can move the gradients at and beside I. In our tests it moved some heavy elements' by next to nothing, and Bi's in Bi₂Se₃ by over half.", "The remaining notes are on the crystal's structure and ground state.", "The gap of a halide in r²SCAN+rVV10 is typically 25 to 35% too narrow, by our tests."], "caution": "Some of these results are doubtful; see the notes after them.", "values": {"sites": {"Zn1": {"Vzz_1e21_V_per_m2": 0.4, "asymmetry": 0.8, "isotope": "67Zn", "quadrupole_coupling_size_MHz": 1.17, "highest_NQR_line_MHz": 0.321}, "Zn2": {"Vzz_1e21_V_per_m2": 2.62, "asymmetry": 0.31, "isotope": "67Zn", "quadrupole_coupling_size_MHz": 7.72, "highest_NQR_line_MHz": 2.27}, "I": {"Vzz_1e21_V_per_m2": -45.4, "asymmetry": 0.14, "isotope": "127I", "quadrupole_coupling_size_MHz": 755, "highest_NQR_line_MHz": 226}, "Cl1": {"Vzz_1e21_V_per_m2": -12.5, "asymmetry": 0.96, "Vzz_axis": "along b", "isotope": "35Cl", "quadrupole_coupling_size_MHz": 24.8, "highest_NQR_line_MHz": 14.2}, "Cl2": {"Vzz_1e21_V_per_m2": 12.1, "asymmetry": 0.98, "isotope": "35Cl", "quadrupole_coupling_size_MHz": 23.9, "highest_NQR_line_MHz": 13.7}, "Cl3": {"Vzz_1e21_V_per_m2": 13.7, "asymmetry": 0.81, "Vzz_axis": "along b", "isotope": "35Cl", "quadrupole_coupling_size_MHz": 27.0, "highest_NQR_line_MHz": 14.9}}}, "structure": {"cell": {"a": 3.79, "b": 3.9, "c": 10.717}, "sites": [["Zn", "1a", 0, 0, 0], ["Zn", "1d", 0.5, 0.5, 0.4624], ["I", "1b", 0, 0.5, 0.8429], ["Cl", "1b", 0, 0.5, 0.3438], ["Cl", "1c", 0.5, 0, 0.122], ["Cl", "1c", 0.5, 0, 0.5778]], "relaxed_in": "r²SCAN+rVV10", "starting_structure": "a calculated one from the Open Quantum Materials Database"}, "ground_state": {"method": "r²SCAN+rVV10", "program": "dft", "energy_above_hull_meV_per_atom": 33, "magnetic_order": "none"}, "notes_on_the_results": {"notes": ["By Löwdin's projections, Cl1's p orbital along the axis of Vzz holds 1.98 electrons, and the two across it 1.83 each on average; Cl2's p orbital along the axis of Vzz holds 1.79 electrons, and the two across it 1.93 each on average; Cl3's p orbital along the axis of Vzz holds 1.78 electrons, and the two across it 1.94 each on average. These counts move charge from anions to cations, so they compare only between sites with like neighbours, and to about 0.03 electron. In our tests an imbalance of under 0.2 electron followed the gradient poorly.", "Where the asymmetry is near 1, Vzz's sign and axis say little."]}, "run_times": {"this_property": ["r²SCAN+rVV10 single point with electric field gradients (6 atoms, 240 k-points): 23 s on 4 vCPUs (Intel Xeon).", "r²SCAN+rVV10 single point (6 atoms, 240 k-points): 27 s on 4 vCPUs (Intel Xeon).", "Together these used 3.3 vCPU-minutes."]}}